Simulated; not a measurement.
{"formula": "Hf2FeCo", "space_group": "Fm-3m", "property": "relaxed structure and formation energy", "method": {"name": "r²SCAN", "program": "our DFT code", "known_error": "On magnetic metals in our tests, it missed measured formation enthalpies by 0.08 eV per atom and volumes by 2% on average. Its competing phases and elements may have used any of our builds. Put on one zero, their energies agreed within 0.13 meV per atom in nine of ten, but about one magnetic run in fifty ended in another state."}, "notes": ["A learned potential took the relaxation's first steps, and DFT finished it. No distortion of lower symmetry was looked for, except any that an order of spins or orbitals brings, so the crystal may be unstable against one.", "The values with spin–orbit coupling rest on a further run, with no atom moved and the spins started along c. All the others leave it out. In our tests on six compounds, our DFT code and VASP differed by 0.01 eV per atom on average in the coupling's effect on the formation energy.", "The hull is built from a list of measured and predicted phases of these elements, in the same method. Most of those were relaxed by a learned potential and then loosely by DFT, which in a few left the potential's cell as it was.", "In our tests the cohesive energies of 22 transition metals missed by 0.4 eV per atom on average, and a compound carries its elements' errors in proportion.", "The states at the Fermi level are averaged over about 0.1 eV.", "The formation energy is relative to hcp Hf, ferromagnetic bcc Fe and ferromagnetic fcc Co (lower in r²SCAN than its usual form).", "Our list of phases has no other structure of this formula, so none was compared.", "r²SCAN puts the magnetic metals Cr, Fe and Co too low in energy beside many of their compounds, so one that has been made can seem unstable, most of all where that element is among its competing phases. In our tests, the formation energies of CoSb, Co₂P, Zr₂Co, HfCo₂, FeGe, FeSi and Cr₃Si lay about 0.1 to 0.2 eV per atom above measured ones, but those of Pt's alloys with Cr or Fe (CrPt₃, FePt, FePt₃ and Fe₃Pt) lay about as far below.", "r²SCAN can give a metal moments that are too large, or that the real one lacks, and can choose the wrong order."], "values": {"formation_energy_eV_per_atom": -0.278, "energy_above_hull_meV_per_atom": 24, "cohesive_energy_eV_per_atom": 5.81, "band_gap_eV": 0.0, "states_at_fermi_level_per_eV_per_atom": 0.43, "unenhanced_sommerfeld_coefficient_mJ_per_K2_per_mol_of_atoms": 1.01, "density_g_per_cm3": 12.49, "volume_Å3_per_atom": 15.68, "magnetic_order": "ferromagnetic", "kind_of_order_is_decided_in_this_method": true, "net_moment_μB_per_formula_unit": 1.18, "formation_energy_with_spin_orbit_eV_per_atom": -0.29, "band_gap_with_spin_orbit_eV": 0.0, "states_at_fermi_level_with_spin_orbit_per_eV_per_atom": 0.42, "dimensions_of_bonding": 3, "is_polar": false, "nearest_neighbours_Å": {"Hf–Co": 2.73, "Hf–Fe": 2.73}, "neighbours": {"Hf": "4 Co at 2.73 Å, 4 Fe at 2.73 Å and 6 Hf at 3.15 Å", "Fe": "8 Hf at 2.73 Å and 6 Co at 3.15 Å", "Co": "8 Hf at 2.73 Å and 6 Fe at 3.15 Å"}, "lowest_mixture_of_other_formulas": [{"formula": "HfCo", "space_group": "Pm-3m", "share_of_atoms": 0.5, "formation_energy_eV_per_atom": -0.412, "structure_is_from": "the Materials Project"}, {"formula": "HfFe2", "space_group": "Fd-3m", "share_of_atoms": 0.375, "formation_energy_eV_per_atom": -0.256, "structure_is_from": "the Materials Project"}, {"formula": "Hf", "share_of_atoms": 0.125}], "energy_above_that_mixture_meV_per_atom": 24}, "structure": {"cell": {"a": 6.307}, "sites": [["Hf", "8c", 0.25, 0.25, 0.25], ["Fe", "4a", 0, 0, 0], ["Co", "4b", 0.5, 0.5, 0.5]], "relaxed_in": "r²SCAN", "before_relaxation": {"source": "a calculated one from the Alexandria database", "space_group": "Fm-3m", "cell": {"a": 6.298}, "sites": [["Hf", "8c", 0.25, 0.25, 0.25], ["Fe", "4a", 0, 0, 0], ["Co", "4b", 0.5, 0.5, 0.5]]}}, "notes_on_the_results": {"notes": ["The relaxed crystal is itself among the listed phases, one built by analogy with a form of Hf₂FeRh."]}, "run_times": {"relaxation_and_ground_state": ["The learned potential PET-OMat, first guess at the structure, which DFT may not use (4 atoms): 8 s on 4 vCPUs (AMD EPYC).", "Our DFT code, r²SCAN single point, 14 runs: from 5 s (4 atoms, 9×9×9 k-mesh, light settings) to 55 s (8 atoms, 720 k-points, spin-polarised) on 4 vCPUs (AMD EPYC), summing to 5.1 min.", "Our DFT code, r²SCAN single point, 3 runs (16 atoms, 256 k-points, spin-polarised, light settings): 15 to 24 s each on 16 vCPUs (AMD EPYC), summing to 60 s.", "Our DFT code, r²SCAN relaxation (4 atoms, 9×9×9 k-mesh, spin-polarised, 5 steps): 16 s on 4 vCPUs (AMD EPYC).", "Our DFT code, r²SCAN relaxation, 5 runs (spin-polarised): from 15 s (4 atoms, 15×15×15 k-mesh, 4 steps) to 19 s (8 atoms, 720 k-points, 4 steps) on 16 vCPUs, summing to 83 s.", "Our DFT code, r²SCAN single point, 2 runs (4 atoms, spin-polarised, light settings): 16 s (9×9×9 k-mesh) and 17 s (864 k-points) on 4 vCPUs (AMD EPYC).", "Our DFT code, r²SCAN single point with band energies (4 atoms, 15×15×15 k-mesh, bands at 132 k-points, spin-polarised): 27 s on 4 vCPUs (AMD EPYC).", "Our DFT code, r²SCAN single point with density of states (4 atoms, 13×13×13 k-mesh, spin-polarised): 19 s on 4 vCPUs (AMD EPYC).", "Our DFT code, r²SCAN+SOC single point with density of states (4 atoms, 13×13×13 k-mesh): 30 s on 16 vCPUs (AMD EPYC).", "Together these used 73 vCPU-minutes."]}}